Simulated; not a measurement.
{"formula": "Ag2Ga2Se3S", "space_group": "C2", "property": "point defect", "of": {"defect": "Si on Ga's site"}, "method": {"name": "DD-RSH-CAM supercell at one k-point, with the atoms held where r²SCAN left them after a search in PBEsol, and corrected for its size", "program": "VASP 6.6.1, with our DFT code for the band gap and the permittivities, and pydefect 0.10.1 for the correction", "known_error": "Seventeen donors' levels were 0.19 eV from measured ones on average, but the six deeper than 0.1 eV were 0.4 off and the worst 1.7."}, "notes": ["Charges from +1 to −1 were calculated, in a supercell of 48 atoms whose images lie 10.9 Å apart. There, at one mean-value k-point, away from Γ, VASP relaxed eleven defect structures with PBEsol, and then, with r²SCAN, the best at each charge that the defect held. A relaxation stops, often at its first step in the second functional, once it is predicted to gain under 4 meV more in the first or 8 meV in the second, and that gain is counted. One that runs out of steps may have up to 50 meV left. The size correction (after Kumagai and Oba) uses a static permittivity of 10.1 to 10.4 by axis.", "VASP then ran DD-RSH-CAM on four of the defect's structures and on the perfect cell, with the atoms held. Those are the states that were stable in r²SCAN or might become so, and the hybrid hasn't tested any other charge. The valence-band top is the perfect cell's highest level, moved by r²SCAN's step from its k-point to the true top, and the gap of 2.1 eV is DD-RSH-CAM's by our DFT code. DD-RSH-CAM's share of exact exchange falls from 100% at short range to 14% at long range, which is the inverse of the crystal's electronic permittivity, and is half way between at 0.4 Å.", "Only the nearest neighbours are listed, so longer bonds may be left out.", "A shallow level's depth isn't the hybrid's own, since the model takes its mass and permittivity from the study in r²SCAN.", "The remaining notes are on the crystal's structure and ground state.", "r²SCAN puts Cu's and Ag's filled d levels too high, so such a compound's gap is typically 0.6 to 1.1 eV too narrow, and can close."], "caution": "Some of these results are doubtful; see the notes after them.", "structure": {"cell": {"a": 12.29, "b": 6.011, "c": 5.883, "beta": 118.43}, "sites": [["Ag", "4c", 0.1139, 0, 0.8276], ["Ga", "4c", 0.1246, 0.4961, 0.3764], ["Se", "2a", 0, 0.7206, 0], ["Se", "4c", 0.2429, 0.2359, 0.2699], ["S", "2b", 0, 0.3002, 0.5]], "relaxed_in": "r²SCAN", "starting_structure": "a calculated one from the Materials Project"}, "values": {"host_band_gap_eV": 2.11, "stable_charges": [1, 0], "transition_levels": [{"charges": "+1/0", "above_valence_band_eV": 2.09, "below_conduction_band_eV": 0.02, "kind": "shallow donor"}]}, "ground_state": {"method": "r²SCAN", "program": "our DFT code", "energy_above_hull_meV_per_atom": 2, "magnetic_order": "none"}, "notes_on_the_results": {"notes": ["As the Fermi level rises through the gap, the defect's charge goes from +1 to 0. (+1/0) is shallow: no deeper state of its electron was found, and a hydrogen-like model with a calculated band mass of 0.14 free-electron masses binds it by roughly 0.018 eV. No negative state was found to be stable in the gap (though the crossing (+1/−1) lies only 0.27 eV inside the conduction band).", "Counting from the valence-band top, the study from r²SCAN's energies, in HSE06's gap of 1.6 eV, has (+1/0) shallow, about 0.018 eV from the conduction-band bottom by a hydrogen-like model.", "At a charge of +1, it has 1 S at 2.16 Å and 3 Se at 2.31 Å, where Ga had 1 S at 2.31 Å and 3 Se at 2.42 Å.", "These further numbers aren't settled. Another state at a charge of 0 isn't counted, since some of the charge is in a band. If it is counted, then by DD-RSH-CAM's own states, at +1, 0 and −1, (+1/0) lies 0.45 eV inside the conduction band. The energy of so spread an electron depends on the cell. At its one k-point, the perfect crystal's lowest empty level lies 0.95 eV above the conduction-band bottom, and the electron gains up to 0.24 eV by exchange with itself."]}, "run_times": {"this_property": ["Our DFT code, r²SCAN DFPT permittivity and Born charges with their ground state (8 atoms, 135 k-points, 594-point k-mesh for the density and further k-points of its own for the field's response): 3.6 min on 16 vCPUs (AMD EPYC).", "Our DFT code, RPA@r²SCAN dielectric matrix at one q-point with its ground state (8 atoms, 4 k-points, 797 empty bands, 150 eV screening cutoff): 16 s on 16 vCPUs (AMD EPYC).", "Our DFT code, DD-RSH-CAM single point (8 atoms, 75 k-points): 1.8 min on 16 vCPUs (AMD EPYC).", "Our DFT code, DD-RSH-CAM's screened stand-in single point with band energies (8 atoms, 75 k-points, bands at 1 k-point): 1.8 min on 16 vCPUs (AMD EPYC).", "Our DFT code, r²SCAN single point (8 atoms, 60 k-points): 11 s on 4 vCPUs (AMD EPYC).", "Our DFT code, HSE06 single point with band energies (8 atoms, 75 k-points, bands at 1 k-point): 1.7 min on 16 vCPUs (AMD EPYC).", "Our DFT code, r²SCAN single point with band energies (8 atoms, 5×5×5 k-mesh, bands at 4 k-points): 20 s on 4 vCPUs (AMD EPYC).", "Our DFT code, r²SCAN DFPT Γ-point phonons, permittivity and Born charges with their ground state (8 atoms, 135 k-points, 594-point k-mesh for the density and further k-points of its own for the field's response): 5.2 min on 16 vCPUs (AMD EPYC).", "pydefect, finite-size charge corrections, 13 runs: 2 to 3 s each on 4 vCPUs (AMD EPYC), summing to 27 s.", "Its runs, timed or not, include those on the perfect crystal, and the semilocal search for the defect's structures."]}}